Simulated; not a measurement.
{"material": "YZn on α-Ga₂O₃(0001)", "family": "contacts to zinc oxide and gallium oxide", "design": {"semiconductor": "alpha-Ga2O3", "face": "(0001)", "contact": "YZn"}, "name": "YZn on α-Ga₂O₃(0001)", "semiconductor": "alpha-Ga2O3", "semiconductor_face": "(0001)", "contact": "YZn", "contact_structure": "relaxed from COD 1541248", "contact_space_group": "Pm-3m", "spin": "none, so any magnetic order is left out", "terminating_element": null, "segregated_element": null, "method": "Periodic cells of alternating semiconductor and contact, each with two interfaces and its own orientation of the contact, which takes the strain. The learned potential PET-MAD chose each cell's endings and arrangement. Our DFT code then relaxed all but the semiconductor's middle in r²SCAN (PAW, 480 eV). A barrier joins r²SCAN's Fermi level to the bulk's HSE06 band edges through the electrostatic potential in that middle, with spin–orbit coupling in the valence edge. It and the interface energy are means of the cell's two interfaces. The interface energy is against the bulk semiconductor and the strained contact, whose strain energy is the learned potential's, at the chemical potentials given, which are in the middle of any range that is left free, and against the pure element for any added atoms. That with no reservoir has each cell at the potentials that favour it least, of those that the two crystals allow. A relaxation has settled once its forces are under 0.12 eV/Å and the next step promises under 0.03 eV, or once they are under 0.35 eV/Å and two steps have gained under 0.03 eV.", "check_against_measurements": {"summary": "This method failed its comparison with measurements on such contacts. Against published electron barriers of 28 contacts on ZnO and β-Ga₂O₃, it was 0.57 eV off (root mean square), and 0.28 eV too low on average. The difference between two contacts was 0.75 eV off, which is worse than the 0.25 eV of predicting none, as it makes barriers vary with the metal far more than measured ones do. Compounds and interface energies are unchecked. That comparison came before the search was made to favour stoichiometric faces, and a rerun of most of its cases was still worse than predicting none. The calculated gaps of ZnO and β-Ga₂O₃ are only 2.50 and 4.19 eV, against a measured 3.35 (as quoted in Allen's thesis, University of Canterbury, 2008) and 4.88 (as quoted by Mock et al., Physical Review B 96, 245205, 2017), so hole barriers are probably too low. So these values are this method's, and aren't known to be a real contact's.", "properties": {}}, "notes": ["every interface is clean and at 0 K; the search lets the outer 3 to 4 Å of each crystal mix, which for a reactive metal can take up most or all of the contact, as that may be only 11 Å thick", "the search is short and can miss the lowest arrangement, and the barriers have no image lowering or band bending", "the k-mesh is shifted to leave out the zone's centre, so states at a band's very edge aren't sampled; a negative barrier means that the Fermi level lies in the band, and its size is rough", "VASP supplied the band edges' small steps from the k-mesh to the true extrema, and the spin–orbit shift", "in choosing the cells, any more or less O than a stoichiometric face has was priced at whichever end of the semiconductor's range of chemical potentials favours it least"], "caution": "Some of these results are doubtful; see the notes after them.", "electron_barrier_eV": -0.04, "hole_barrier_eV": 4.67, "hse06_band_gap_eV": 4.62, "interface_energy_J_per_m2": -6.27, "interface_energy_with_no_reservoir_J_per_m2": -2.83, "values_are": "means over the cells", "cells_without_a_result": 0, "barrier_standard_error_eV": 0.27, "barrier_standard_error_is": "from the 0.27 eV by which such a contact's cells usually scatter", "chemical_potentials_against_the_elements_eV": {"Ga": -2.59, "O": -1.72, "Y": -0.41, "Zn": -0.41}, "cells": [{"contact_face": "(111)", "contact_strains_percent": [-1.2, -1.2], "area_angstrom2": 43.0, "formula": "Ga34O61Y15Zn12", "electron_barrier_eV": -0.04, "hole_barrier_eV": 4.67, "interface_energy_J_per_m2": -6.27, "rough_electron_barriers_at_the_semiconductors_upper_and_lower_faces_from_the_field_in_its_middle_eV": [0.21, -0.29], "depth_of_the_deepest_atom_whose_bonding_differs_from_the_bulks_angstrom": 5.0, "k_mesh": [6, 4, 1], "largest_force_eV_per_angstrom": 0.102, "relaxation_settled": true, "thickest_mixed_layer_angstrom": 3.5, "contact_atoms": 27, "contact_atoms_over_3.6_angstrom_from_the_semiconductors": 12, "structure_from_the_learned_potential": {"lattice_angstrom": [[4.984, 0.0, 0.0], [0.0, 8.633, 0.0], [-2.115, 3.16, 37.019]], "species": ["Zn", "Zn", "Y", "Zn", "Zn", "Y", "O", "O", "O", "Y", "Y", "Y", "O", "O", "O", "O", "Ga", "Ga", "Ga", "Ga", "O", "O", "O", "O", "O", "O", "Ga", "Ga", "Ga", "Ga", "O", "O", "O", "O", "O", "O", "Ga", "Ga", "Ga", "Ga", "O", "O", "O", "O", "O", "O", "Ga", "Ga", "Ga", "Ga", "O", "O", "O", "O", "O", "O", "Ga", "Ga", "Ga", "Ga", "O", "O", "O", "O", "O", "O", "Ga", "Ga", "Ga", "Ga", "O", "O", "O", "O", "O", "O", "Ga", "Ga", "Ga", "Ga", "O", "O", "O", "O", "O", "O", "Ga", "Ga", "Ga", "Ga", "O", "O", "O", "O", "O", "O", "Ga", "Ga", "Y", "Y", "O", "O", "O", "O", "Y", "O", "Y", "O", "Zn", "Zn", "Zn", "Zn", "Y", "Y", "Zn", "Zn", "Y", "Y", "Zn", "Zn", "Y", "Y"], "cartesian_positions_angstrom": [[4.2, 4.213, -17.864], [1.971, 0.122, -17.07], [4.581, 7.189, -15.853], [0.386, 4.254, -15.847], [0.25, 1.514, -15.559], [2.745, 2.836, -15.277], [3.964, 1.402, -13.916], [0.086, 7.164, -13.83], [2.862, 4.084, -13.495], [1.834, 5.995, -12.88], [4.754, 3.247, -12.886], [4.438, 8.584, -12.222], [0.593, 4.779, -11.669], [3.363, 6.707, -11.372], [0.332, 1.874, -11.248], [0.964, 7.401, -11.164], [2.221, 1.426, -10.664], [4.865, 5.924, -10.389], [2.358, 7.227, -9.774], [4.934, 2.79, -9.583], [4.085, 4.411, -9.286], [1.744, 2.79, -9.112], [1.441, 5.749, -9.025], [1.683, 0.173, -9.001], [4.147, 7.074, -8.929], [4.008, 1.396, -8.864], [2.462, 4.33, -8.188], [4.973, 8.622, -8.071], [2.502, 1.426, -7.588], [4.974, 5.798, -7.516], [0.924, 4.295, -6.841], [3.223, 5.616, -6.795], [3.24, 3.031, -6.802], [0.769, 7.332, -6.74], [0.782, 1.328, -6.739], [3.463, 8.626, -6.706], [-0.008, 2.876, -5.903], [2.496, 7.192, -5.879], [4.982, 0.011, -5.27], [2.499, 4.302, -5.32], [1.732, 8.5, -4.488], [4.22, 1.582, -4.506], [1.516, 2.878, -4.519], [4.236, 4.195, -4.526], [1.728, 5.87, -4.534], [4.008, 7.181, -4.507], [2.492, 1.439, -3.657], [0.0, 5.755, -3.657], [0.0, 2.878, -3.064], [2.492, 7.194, -3.064], [0.757, 4.445, -2.24], [3.249, 2.75, -2.24], [0.979, 1.439, -2.24], [3.249, 0.128, -2.24], [0.757, 7.066, -2.24], [3.471, 5.755, -2.24], [2.492, 4.316, -1.417], [0.0, 0.0, -1.417], [2.492, 1.439, -0.823], [0.0, 5.755, -0.823], [4.228, 1.311, 0.0], [1.736, 3.006, 0.0], [4.005, 4.316, 0.0], [1.736, 5.627, 0.0], [4.228, 7.322, 0.0], [1.513, 8.633, 0.0], [0.0, 2.878, 0.823], [2.492, 7.194, 0.823], [2.492, 4.316, 1.417], [4.984, 8.633, 1.417], [3.249, 5.884, 2.24], [0.757, 4.188, 2.24], [3.471, 2.878, 2.24], [0.757, 1.567, 2.24], [3.249, 8.505, 2.24], [0.979, 7.194, 2.24], [0.0, 5.755, 3.064], [2.492, 1.439, 3.064], [0.0, 2.878, 3.657], [2.492, 7.194, 3.657], [1.748, 2.786, 4.523], [4.198, 4.421, 4.532], [1.511, 5.772, 4.541], [4.212, 7.089, 4.499], [1.752, 0.118, 4.495], [4.011, 1.428, 4.55], [2.488, 4.355, 5.43], [5.036, 8.616, 5.327], [-0.016, 5.753, 5.837], [2.502, 1.472, 5.843], [0.719, 1.318, 6.615], [0.907, 4.334, 6.732], [3.308, 5.654, 6.832], [0.424, 7.352, 6.839], [3.151, 2.993, 6.93], [3.093, 0.195, 7.089], [4.934, 2.839, 7.323], [3.744, 7.261, 7.815], [1.344, 0.216, 8.517], [2.093, 4.682, 8.633], [0.71, 2.428, 9.003], [2.378, 6.811, 9.162], [4.811, 4.994, 9.359], [4.577, 8.111, 9.414], [4.758, 3.37, 10.797], [2.616, 4.079, 10.782], [4.041, 6.55, 10.717], [0.148, 5.11, 12.123], [2.147, 4.505, 12.645], [4.858, 0.057, 13.179], [2.355, 7.322, 13.327], [4.874, 2.712, 13.888], [2.367, 1.426, 14.265], [4.797, 5.787, 14.106], [4.808, 0.262, 15.846], [2.315, 4.257, 15.188], [4.811, 3.162, 16.71], [2.318, 7.152, 16.392], [2.28, 1.384, 17.397], [4.829, 6.051, 18.127], [2.367, 4.402, 18.658], [4.72, 0.34, 18.863]]}, "structure_relaxed_in_r2scan": {"lattice_angstrom": [[4.984, 0.0, 0.0], [0.0, 8.633, 0.0], [-2.068, 3.125, 36.909]], "species": ["Zn", "Zn", "Y", "Zn", "Zn", "Y", "O", "O", "O", "Y", "Y", "Y", "O", "O", "O", "O", "Ga", "Ga", "Ga", "Ga", "O", "O", "O", "O", "O", "O", "Ga", "Ga", "Ga", "Ga", "O", "O", "O", "O", "O", "O", "Ga", "Ga", "Ga", "Ga", "O", "O", "O", "O", "O", "O", "Ga", "Ga", "Ga", "Ga", "O", "O", "O", "O", "O", "O", "Ga", "Ga", "Ga", "Ga", "O", "O", "O", "O", "O", "O", "Ga", "Ga", "Ga", "Ga", "O", "O", "O", "O", "O", "O", "Ga", "Ga", "Ga", "Ga", "O", "O", "O", "O", "O", "O", "Ga", "Ga", "Ga", "Ga", "O", "O", "O", "O", "O", "O", "Ga", "Ga", "Y", "Y", "O", "O", "O", "O", "Y", "O", "Y", "O", "Zn", "Zn", "Zn", "Zn", "Y", "Y", "Zn", "Zn", "Y", "Y", "Zn", "Zn", "Y", "Y"], "cartesian_positions_angstrom": [[4.126, 4.219, -17.793], [1.993, 0.074, -16.933], [4.522, 7.114, -15.829], [0.404, 4.175, -15.827], [0.268, 1.39, -15.535], [2.764, 2.775, -15.223], [4.009, 1.438, -13.822], [-0.07, 7.028, -13.765], [2.893, 4.058, -13.409], [1.874, 5.977, -12.979], [4.84, 3.275, -12.926], [4.429, 8.563, -12.284], [0.646, 4.786, -11.634], [3.349, 6.677, -11.345], [0.344, 1.898, -11.2], [0.97, 7.438, -11.154], [2.183, 1.39, -10.674], [4.881, 5.959, -10.44], [2.359, 7.243, -9.805], [4.942, 2.81, -9.588], [4.124, 4.438, -9.21], [1.748, 2.798, -9.058], [1.458, 5.774, -8.994], [1.691, 0.172, -8.954], [4.155, 7.085, -8.918], [4.027, 1.428, -8.814], [2.464, 4.347, -8.194], [4.973, 8.624, -8.074], [2.501, 1.44, -7.6], [4.974, 5.795, -7.564], [0.933, 4.317, -6.799], [3.236, 5.62, -6.768], [3.236, 3.038, -6.755], [0.757, 7.325, -6.71], [0.79, 1.325, -6.692], [3.464, 8.637, -6.678], [-0.007, 2.882, -5.908], [2.495, 7.193, -5.894], [4.982, 0.01, -5.282], [2.497, 4.307, -5.332], [1.73, 8.498, -4.463], [4.225, 1.58, -4.478], [1.514, 2.887, -4.489], [4.23, 4.193, -4.498], [1.736, 5.873, -4.506], [4.004, 7.188, -4.479], [2.492, 1.439, -3.657], [0.0, 5.755, -3.657], [0.0, 2.878, -3.064], [2.492, 7.194, -3.064], [0.757, 4.445, -2.24], [3.249, 2.75, -2.24], [0.979, 1.439, -2.24], [3.249, 0.128, -2.24], [0.757, 7.066, -2.24], [3.471, 5.755, -2.24], [2.492, 4.316, -1.417], [0.0, 0.0, -1.417], [2.492, 1.439, -0.823], [0.0, 5.755, -0.823], [4.228, 1.311, 0.0], [1.736, 3.006, 0.0], [4.005, 4.316, 0.0], [1.736, 5.627, 0.0], [4.228, 7.322, 0.0], [1.513, 8.633, 0.0], [0.0, 2.878, 0.823], [2.492, 7.194, 0.823], [2.492, 4.316, 1.417], [4.984, 8.633, 1.417], [3.249, 5.884, 2.24], [0.757, 4.188, 2.24], [3.471, 2.878, 2.24], [0.757, 1.567, 2.24], [3.249, 8.505, 2.24], [0.979, 7.194, 2.24], [0.0, 5.755, 3.064], [2.492, 1.439, 3.064], [0.0, 2.878, 3.657], [2.492, 7.194, 3.657], [1.756, 2.784, 4.484], [4.196, 4.427, 4.487], [1.514, 5.76, 4.502], [4.22, 7.091, 4.456], [1.732, 0.119, 4.461], [4.01, 1.417, 4.51], [2.5, 4.354, 5.458], [5.024, 8.614, 5.36], [-0.01, 5.745, 5.827], [2.497, 1.468, 5.832], [0.732, 1.321, 6.611], [0.914, 4.322, 6.691], [3.31, 5.655, 6.785], [0.442, 7.335, 6.796], [3.173, 2.983, 6.863], [3.114, 0.158, 7.004], [4.941, 2.846, 7.334], [3.783, 7.255, 7.814], [1.403, 0.261, 8.561], [2.036, 4.747, 8.667], [0.712, 2.472, 8.998], [2.397, 6.87, 9.12], [4.85, 5.076, 9.308], [4.603, 8.15, 9.336], [4.74, 3.43, 10.822], [2.645, 4.138, 10.719], [4.063, 6.598, 10.732], [0.147, 5.176, 12.08], [2.157, 4.476, 12.685], [4.879, 0.026, 13.222], [2.328, 7.302, 13.262], [4.889, 2.716, 13.839], [2.367, 1.436, 14.223], [4.728, 5.768, 14.091], [4.779, 0.274, 15.817], [2.261, 4.22, 15.267], [4.779, 3.114, 16.71], [2.286, 7.192, 16.327], [2.256, 1.379, 17.368], [4.85, 6.053, 18.036], [2.362, 4.403, 18.572], [4.704, 0.292, 18.811]]}}], "notes_on_the_results": {"notes": ["in cell 1 one or more of the contact's atoms have at least four O neighbours, as in their oxide, which the mixed layer's thickness can miss; the barrier is that of this reacted interface", "in cell 1 the two interfaces together hold much more O than the semiconductor's formula gives, as the search could add and remove atoms; a real contact with less O to draw on could have another barrier", "at electron barriers under 0.27 eV the Fermi level is inside r²SCAN's own conduction band, whose electrons may hold the barrier up", "in its cell the two crystals have mixed, so the interface isn't abrupt: the barrier there is that of the mixed layer found, and not of the contact's own crystal and face, and the interface energy includes the heat of that reaction, as far as this thin cell and short search let it go", "the search could add or remove atoms at the chemical potentials given, as if from a reservoir, and the interface energy includes what that gained; had the two crystals been their only source, with pure elements left over, the same cells would give −2.83 J/m², or less if those elements reacted in turn"]}, "run_times": ["structure search with the learned potential PET-MAD, 3 runs (122 to 191 atoms): 605 to 768 s each on 16 vCPUs (AMD EPYC).", "r²SCAN relaxation in our DFT code (122 atoms): 213 s on 16 vCPUs (Intel Xeon).", "r²SCAN single point in our DFT code (122 atoms): 598 s on 16 vCPUs (Intel Xeon)."]}